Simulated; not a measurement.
{"title": "On bare Cr₂O₃(01-12), one Cr atom takes 3 HCOO", "sort": "removal by an acid", "process": "A model of a step in thermal atomic layer etching. Materials and reagents are varied systematically, so this pair needn't be a known or workable etch.", "surface": "bare Cr₂O₃(01-12). The reacting atom is one of the top Cr atoms, chosen for its low coordination. It starts with 5 O as neighbours.", "notation": "Each energy is that of its equation's right side less the left, so it's negative where energy is released. What isn't in square brackets is a gas.", "series": [{"series": "On oxides, a metal atom takes 3 HCOO", "what_changes": "the surface", "here": "bare Cr₂O₃(01-12)"}, {"series": "On bare Cr₂O₃(01-12), one Cr atom takes 3 of an anionic ligand", "what_changes": "the ligand", "here": "HCOO"}, {"series": "On bare Cr₂O₃(01-12), one Cr atom takes one HCOO after another", "what_changes": "their number", "here": 3}, {"series": "On oxides, a metal atom takes as many HCOO as its valence", "what_changes": "the surface", "here": "bare Cr₂O₃(01-12)"}], "method": {"slab": "The slab was cut from the crystal, at r²SCAN+rVV10's lattice, as a stoichiometric and nonpolar one whose ending the learned potential PET-MAD chose. Both its sides were relaxed in r²SCAN+rVV10 before its lowest atoms were held. Its ions start in high spin, in an antiferromagnetic order. The searches for lower electronic states keep that order, and no Hubbard U is used. For this record DFT relaxed all but the 40 held atoms of the slab's 150 (Cr₆₀O₉₀), in a periodic cell of 11.22 by 11.79 Å at 86° (1.32 nm²) that is 30 Å high.", "dft": "Plane-wave PAW DFT in our DFT code, with a cutoff of 570 eV (around which the plane waves fade out), the Γ point alone, Gaussian smearing of 0.02 eV and a dipole correction. Each gas is one molecule in a box, at the same cutoff. Structures were converged on r²SCAN+rVV10's own forces, to 0.03 eV/Å unless a doubt says otherwise, by our optimiser, in which a learned potential only chooses the next point. Each energy is then a single point with a search for lower electronic states, magnetic ones included. The values in HSE06-D3(BJ), rev-vdW-DF2, RPBE and ωB97M-V are such single points on r²SCAN+rVV10's structures, and not those methods' own minima or saddles. RPBE has no dispersion term, so can put a state that dispersion binds, as it does a large adsorbed molecule, far too high.", "search": "Each changed surface was searched with the potential PET-MAD-S 1.6, learned from r²SCAN without spin, with D3(BJ) added, in 528 to 720 relaxations from random starts, short hot dynamics, ligands placed anew, hops of anions and hops of protons. That potential was shown Ga in place of Cr. The lowest forms were then annealed and ranked again by a second learned potential, for further starts. Only forms in which every ligand is whole and bonded to the reacting atom, and no other metal atom has moved by over 1.6 Å, were counted. Those counts include a deeper search, from new starts and with more moves of anions, for the surface with 2 HCOO on its Cr atom and 2 H on its O atoms, the surface with 3 HCOO on its Cr atom and 3 H on its O atoms and the surface without its Cr atom and with 3 H in its place. The vacancy was also searched without the limit on moves, which gained 0.1 eV at most. More starts were then made from these states' forms and their relatives' (with other ligands, or more or fewer, on this slab or a like one), and most were first relaxed and ranked with a second learned potential. Such a start led DFT to the given form of [the surface with 2 HCOO on its Cr atom and 2 H on its O atoms] and [the surface with 3 HCOO on its Cr atom and 3 H on its O atoms]. This record's counts and times leave out that ranking, and the starts that weren't kept. Molecules' shapes and spins were searched with the learned potential OrbMol-v2. DFT relaxed the lowest one or few of each, and its own lowest is given. A lower form may exist.", "crystal": "The bulk crystal is Cr₂O₃ in the space group R-3c, relaxed in r²SCAN+rVV10, with a 5×5×5 mesh of k-points. It starts as an antiferromagnet, and its largest moment in μB ends at 2.7 in HSE06-D3(BJ), 2.5 in RPBE, 2.5 in rev-vdW-DF2, 2.6 in r²SCAN+rVV10 and 2.7 in ωB97M-V."}, "known_errors": ["This sort missed our check against whether acetylacetone etches oxide powders continuously, a little or not at all, which tests only an order. Over 9 cases, the energy of an atom's whole removal from one flat face in r²SCAN+rVV10 put 7 of 20 like pairs (35%) in the measured order, where the mark was 75% and chance gives 50%. So these energies alone don't tell which oxides an acid etches. No other acid was tested. Split afterwards, 4 of 6 pairs of one valence were right, but only 3 of the other 14. The likely reason is that these energies lack the entropy of the gas that is used up, and so favour a metal that takes more ligands.", "A search with twice the effort and another seed led DFT to a form of one of the changed surfaces over 0.1 eV lower in 11 of 46 repeated cases (by up to 1.33 eV). Those repeats were made without any deeper search. On halides, slabs with 1.5 to 2.1 times the atoms changed 12 cases' energies by 0.076 eV on average (2.1% of their mean size), and by at most 0.22. VASP, on the same structures and where it found the same total moments, changed 26 cases' energies by 0.035 eV on average (1.3% of their mean size), and by at most 0.18. A finer k-mesh changed 24 cases' energies by 0.007 eV on average (0.2% of their mean size), and by at most 0.08.", "With two or more ligands on the atom, one search alone can miss a far lower form. ", "Molecules and crystals passed our check of the changes between like cases, against measured or tabulated enthalpies, which include the vibrations that these energies lack. r²SCAN+rVV10's mean errors, with their shares of the enthalpies' mean size, were 0.17 eV (5%) for 19 sublimations of halides, 0.10 eV (9%) for 13 gaseous dimers and adducts, 0.31 eV (33%) for 9 gas reactions that each exchange two to four F for Cl (half of it from InF₃ alone) and 0.33 eV (35%) for 4 reactions that form gaseous acetylacetonates. In the first two groups its values mostly lie above the enthalpies. On r²SCAN+rVV10's structures the four shares were 4, 8, 50 and 52% in HSE06-D3(BJ); 11, 10, 39 and 46% in rev-vdW-DF2; 43, 42, 41 and 53% in RPBE; 4, 5, 35 and 24% in ωB97M-V.", "Energies are electronic ones, extrapolated to no smearing, with no zero-point, thermal or entropy terms and no spin–orbit coupling. They hold for this slab and coverage, and the slab's size wasn't varied for this case.", "These are differences between minima. No barrier was calculated, nor any decomposition of the ligands, and each gas is the one written molecule, though some would condense or form larger ones."], "values": [{"quantity": "energy to take up the last ligand from its acid", "definition": "[the surface with 2 HCOO on its Cr atom and 2 H on its O atoms] + HCOOH → [the surface with 3 HCOO on its Cr atom and 3 H on its O atoms]", "eV": {"r²SCAN+rVV10": -2.48, "HSE06-D3(BJ)": -2.35, "rev-vdW-DF2": -2.04, "RPBE": -1.29, "ωB97M-V": -2.57}, "agreement": "The 4 methods with dispersion agree on the sign, and span 0.53 eV, or 21% of r²SCAN+rVV10's value. RPBE, without dispersion, has the same sign as r²SCAN+rVV10."}, {"quantity": "energy for the atom to leave with its ligands", "definition": "[the surface with 3 HCOO on its Cr atom and 3 H on its O atoms] → [the surface without its Cr atom and with 3 H in its place] + Cr(HCOO)₃", "eV": {"r²SCAN+rVV10": 6.19, "HSE06-D3(BJ)": 6.07, "rev-vdW-DF2": 5.26, "RPBE": 3.03, "ωB97M-V": 6.5}, "agreement": "The 4 methods with dispersion agree on the sign, and span 1.24 eV, or 20% of r²SCAN+rVV10's value. RPBE, without dispersion, has the same sign as r²SCAN+rVV10."}, {"quantity": "energy of the whole removal from this site", "definition": "[the starting surface] + 3 HCOOH → [the surface without its Cr atom and with 3 H in its place] + Cr(HCOO)₃", "eV": {"r²SCAN+rVV10": -1.15, "HSE06-D3(BJ)": -0.88, "rev-vdW-DF2": -0.77, "RPBE": -0.51, "ωB97M-V": -1.1}, "agreement": "The 4 methods with dispersion agree on the sign, and span 0.38 eV, or 33% of r²SCAN+rVV10's value. RPBE, without dispersion, has the same sign as r²SCAN+rVV10."}, {"quantity": "energy of the whole removal from the bulk crystal", "definition": "[one Cr atom's share of the bulk crystal] + 3 HCOOH → Cr(HCOO)₃ + 1.5 H₂O", "eV": {"r²SCAN+rVV10": 0.76, "HSE06-D3(BJ)": 0.86, "rev-vdW-DF2": 0.79, "RPBE": 0.24, "ωB97M-V": 0.85}, "agreement": "The 4 methods with dispersion agree on the sign, and span 0.10 eV, or 13% of r²SCAN+rVV10's value. RPBE, without dispersion, has the same sign as r²SCAN+rVV10."}], "notes": ["In the search for the surface with 2 HCOO on its Cr atom and 2 H on its O atoms, the learned potential met a form 0.39 eV below the given one, in which a ligand was no longer bonded to the reacting atom, and which DFT didn't calculate. That form was passed over, so the state may be metastable.", "With 2 HCOO, 1 of the surface's own O has changed site. That state's energy includes this, on which the methods can differ much.", "With 3 HCOO, the Cr atom has moved 2.1 Å from its site, and is already partly removed."], "states": {"about": "All of these are r²SCAN+rVV10's, unless a key names another method. An atom's number is its place in the cell, and a bonded neighbour is any atom within about 1.3 times the sum of the covalent radii. Atoms' moments are Hirshfeld's. A slab's gap and edges are those of the whole thin slab at its k-points, surface states and underside included, so they aren't the material's own. Where a molecule has no bound empty level, its LUMO is a state of its box. The dipole is the whole cell's, and is positive where its positive end is on top. Numbers differ from state to state. Positions are those of the reacting atom, its ligands and their bonded neighbours, or of the atoms around a vacancy, with the vacuum along +z.", "each": [{"state": "the starting surface", "formula": "Cr₆₀O₉₀", "bonded_neighbours_Å": {"Cr60": "O133 1.88, O130 1.92, O131 1.94, O117 1.98, O127 2.04"}, "bonds_that_tie_it_to_the_surface_Å": {"Cr60": [1.88, 1.92, 1.94, 1.98, 2.04]}, "bader_charges_e": {"Cr60": 1.8}, "moments_muB": {"cell": 0.0, "Cr60": 2.66, "sizes on the other Cr": "2.56 to 2.66"}, "gap_eV": {"r²SCAN+rVV10": 1.7, "HSE06-D3(BJ)": 3.54}, "band_edges_from_the_vacuum_eV": {"r²SCAN+rVV10": {"highest_filled": -5.16, "lowest_empty": -3.45}, "HSE06-D3(BJ)": {"highest_filled": -6.39, "lowest_empty": -2.85}}, "dipole_e_Å": 0.0, "positions_Å": "Cr60 1.31 7.80 14.93; O117 2.99 8.68 14.37; O127 2.21 6.06 14.37; O130 0.54 7.76 13.18; O131 -0.12 6.57 15.38; O133 0.35 9.36 15.38"}, {"state": "the surface with 2 HCOO on its Cr atom and 2 H on its O atoms", "formula": "Cr₆₀C₂H₄O₉₄", "other_starts_relaxed_by_dft_lie_higher_by_eV": [0.35, 0.35, 0.57, 0.91, 1.22, 1.22, 1.51], "bonded_neighbours_Å": {"Cr60": "O117 1.88, O133 1.89, O159 1.97, O130 2.02, O127 2.05, O153 2.20", "H151": "O134 1.01", "H152": "O131 0.96"}, "bonds_that_tie_it_to_the_surface_Å": {"Cr60": [1.88, 1.89, 2.02, 2.05]}, "ligands'_bonds_to_metal_atoms_Å": ["HCOO: O153–Cr13 2.15, O153–Cr36 2.13, O153–Cr60 2.20, O155–Cr57 2.11", "HCOO: O157–Cr53 1.97, O159–Cr60 1.97"], "rise_from_its_starting_place_Å": 0.09, "bader_charges_e": {"Cr60": 1.85, "O153": -1.28, "O155": -1.22, "O157": -1.23, "O159": -1.25, "sum over the ligands": -1.38}, "moments_muB": {"cell": 0.0, "Cr60": 2.65, "sizes on the other Cr": "2.55 to 2.66"}, "gap_eV": {"r²SCAN+rVV10": 1.64, "HSE06-D3(BJ)": 3.44}, "dipole_e_Å": 0.06}, {"state": "the surface with 3 HCOO on its Cr atom and 3 H on its O atoms", "formula": "Cr₆₀C₃H₆O₉₆", "other_starts_relaxed_by_dft_lie_higher_by_eV": [0.48, 0.67, 1.41], "bonded_neighbours_Å": {"Cr60": "O133 1.88, O117 1.97, O138 1.98, O154 2.00, O158 2.05, O164 2.19", "H151": "O131 0.98", "H152": "O136 0.99", "H153": "O139 0.97"}, "bonds_that_tie_it_to_the_surface_Å": {"Cr60": [1.88, 1.97, 1.98]}, "ligands'_bonds_to_metal_atoms_Å": ["HCOO: O154–Cr60 2.00, O156–Cr33 2.00", "HCOO: O158–Cr60 2.05, O160–Cr57 2.02", "HCOO: O162–Cr59 2.01, O164–Cr53 2.06, O164–Cr60 2.19"], "rise_from_its_starting_place_Å": 1.16, "bader_charges_e": {"Cr60": 1.87, "O154": -1.24, "O156": -1.24, "O158": -1.28, "O160": -1.25, "O162": -1.22, "O164": -1.28, "sum over the ligands": -2.11}, "moments_muB": {"cell": 0.0, "Cr60": 2.7, "sizes on the other Cr": "2.53 to 2.67"}, "gap_eV": {"r²SCAN+rVV10": 1.42, "HSE06-D3(BJ)": 3.1}, "band_edges_from_the_vacuum_eV": {"r²SCAN+rVV10": {"highest_filled": -4.54, "lowest_empty": -3.12}, "HSE06-D3(BJ)": {"highest_filled": -5.63, "lowest_empty": -2.53}}, "dipole_e_Å": 0.39, "positions_Å": "Cr33 0.48 11.27 15.02; Cr53 4.96 8.97 14.95; Cr57 2.37 4.32 15.05; Cr59 3.97 12.33 15.02; Cr60 2.19 9.27 16.09; O117 3.05 8.74 14.40; O131 -0.22 6.62 15.45; O133 0.44 9.34 15.42; O136 4.68 6.98 15.45; O138 2.40 11.10 15.37; O139 2.91 13.98 15.52; H151 0.06 7.56 15.50; H152 3.91 6.89 16.07; H153 2.29 13.79 16.23; O154 1.54 10.06 17.81; C155 0.74 11.03 17.89; O156 0.21 11.68 16.96; H157 0.49 11.35 18.91; O158 2.35 7.33 16.74; C159 1.69 6.33 17.15; O160 1.88 5.13 16.84; H161 0.90 6.52 17.90; O162 4.58 11.84 16.88; C163 4.55 10.70 17.37; O164 4.25 9.59 16.78; H165 4.80 10.61 18.44"}, {"state": "HCOOH", "formula": "CH₂O₂", "bonded_neighbours_Å": {"H1": "O2 0.97"}, "bader_charges_e": {"H1": 0.59, "O4": -1.21}}, {"state": "the surface without its Cr atom and with 3 H in its place", "formula": "Cr₅₉H₃O₉₀", "other_starts_relaxed_by_dft_lie_higher_by_eV": [0.13, 0.22, 0.26], "bonded_neighbours_Å": {"H150": "O135 0.97", "H151": "O132 0.98", "H152": "O130 0.97", "O132": "H151 0.98, Cr33 1.99, Cr34 2.02", "O129": "Cr47 1.88, Cr34 1.89, Cr13 1.93", "O130": "H152 0.97, Cr36 1.91, Cr13 2.01", "O116": "Cr48 1.92, Cr53 1.95, Cr49 1.96", "O126": "Cr49 1.89, Cr57 1.90, Cr13 1.94"}, "moments_muB": {"cell": -3.0, "sizes on the other Cr": "2.54 to 2.67"}, "gap_eV": {"r²SCAN+rVV10": 1.39, "HSE06-D3(BJ)": 3.06}, "dipole_e_Å": 0.19, "positions_Å": "O116 3.07 8.73 14.39; O126 2.26 5.99 14.35; O129 0.50 7.75 13.10; O130 -0.21 6.54 15.50; O132 0.46 9.34 15.41; O135 4.69 6.99 15.48; H150 3.95 6.80 16.08; H151 1.37 8.99 15.26; H152 0.10 7.45 15.64"}, {"state": "Cr(HCOO)₃", "formula": "CrC₃H₃O₆", "bonded_neighbours_Å": {"Cr1": "O6 2.00, O2 2.00, O12 2.00, O10 2.00, O4 2.00, O8 2.00, C11 2.33, C7 2.33, C3 2.33"}, "bader_charges_e": {"Cr1": 1.86, "O2": -1.19, "O4": -1.19, "O6": -1.19, "O8": -1.19, "O10": -1.19, "O12": -1.19}, "moments_muB": {"molecule": 3.0, "Cr1": 2.8}, "homo_lumo_gap_eV": {"r²SCAN+rVV10": 3.84, "HSE06-D3(BJ)": 5.84}, "positions_Å": "Cr1 8.81 8.74 8.27; O2 7.14 7.67 7.99; C3 6.92 8.38 6.97; O4 7.75 9.28 6.66; H5 6.03 8.21 6.35; O6 9.76 7.63 9.65; C7 10.28 6.98 8.70; O8 9.99 7.30 7.51; H9 10.98 6.16 8.90; O10 10.10 10.26 8.44; C11 9.23 10.85 9.15; O12 8.13 10.26 9.38; H13 9.43 11.84 9.57"}, {"state": "H₂O", "formula": "H₂O", "bonded_neighbours_Å": {"H1": "O2 0.96"}, "bader_charges_e": {"H1": 0.57, "O2": -1.14}}]}, "run_times": ["r²SCAN+rVV10 relaxation in our DFT code, with the learned potential PET-MAD choosing the steps, 21 runs (150 to 165 atoms): 274 to 1,648 s each on 16 vCPUs (AMD EPYC, AMD EPYC 9755, Intel Xeon).", "r²SCAN+rVV10 single point in our DFT code, with a search for lower electronic states, 21 runs (150 to 165 atoms): 127 to 487 s each on 16 vCPUs (AMD EPYC, AMD EPYC 9755, Intel Xeon, Intel Xeon 6975P-C, Intel Xeon Platinum 8488C).", "search for low forms with the learned potential PET-MAD and D3(BJ), 9 runs (152 to 165 atoms): 1,632 to 6,882 s each on 16 vCPUs (AMD EPYC, Intel Xeon).", "search for low forms with the learned potential PET-MAD and D3(BJ) (150 atoms): 2,952 s on 32 vCPUs (AMD EPYC).", "rev-vdW-DF2 single point in our DFT code, with a search for lower electronic states, 5 runs (150 to 165 atoms): 69 to 240 s each on 16 vCPUs (AMD EPYC, AMD EPYC 9755).", "RPBE single point in our DFT code, with a search for lower electronic states, 5 runs (150 to 165 atoms): 64 to 203 s each on 16 vCPUs (AMD EPYC, AMD EPYC 9755).", "HSE06-D3(BJ) single point in our DFT code, with a search for lower electronic states, 3 runs (150 to 152 atoms): 23 to 34 s each on one H200.", "ωB97M-V single point in our DFT code, with a search for lower electronic states, 3 runs (150 to 152 atoms): 69 to 76 s each on one H200.", "anneals by molecular dynamics, and relaxations with a learned potential, and not DFT, 4 runs (152 to 165 atoms): 66 to 135 s each on one shared H100.", "HSE06-D3(BJ) single point in our DFT code, with a search for lower electronic states, 2 runs (160 to 165 atoms): 23 to 26 s each on one H100.", "ωB97M-V single point in our DFT code, with a search for lower electronic states, 2 runs (160 to 165 atoms): 85 to 92 s each on one H100.", "search for a molecule's low forms with the learned potential OrbMol-v2, 3 runs (3 to 13 atoms): 8 to 36 s each on 8 vCPUs (AMD EPYC).", "r²SCAN+rVV10 relaxation of a molecule in our DFT code, with the learned potential OrbMol-v2 choosing the steps, 3 runs (3 to 13 atoms): 14 to 156 s each on 16 vCPUs (AMD EPYC, Intel Xeon).", "r²SCAN+rVV10 single point of a molecule in our DFT code, with a search for lower electronic states, 2 runs (3 to 5 atoms): 32 to 40 s each on 8 vCPUs (AMD EPYC).", "rev-vdW-DF2 single point of a molecule in our DFT code, with a search for lower electronic states, 2 runs (3 to 5 atoms): 18 to 21 s each on 8 vCPUs (AMD EPYC).", "RPBE single point of a molecule in our DFT code, with a search for lower electronic states, 2 runs (3 to 5 atoms): 11 to 13 s each on 8 vCPUs (AMD EPYC).", "HSE06-D3(BJ) single point of a molecule in our DFT code, with a search for lower electronic states, 2 runs (3 to 5 atoms): 20 to 28 s each on 8 vCPUs (AMD EPYC).", "ωB97M-V single point of a molecule in our DFT code, with a search for lower electronic states, 2 runs (3 to 5 atoms): 66 to 72 s each on 8 vCPUs (AMD EPYC).", "r²SCAN+rVV10 single point of a molecule in our DFT code, with a search for lower electronic states (13 atoms): 80 s on 16 vCPUs (Intel Xeon).", "rev-vdW-DF2 single point of a molecule in our DFT code, with a search for lower electronic states (13 atoms): 39 s on 16 vCPUs (AMD EPYC).", "RPBE single point of a molecule in our DFT code, with a search for lower electronic states (13 atoms): 78 s on 16 vCPUs (Intel Xeon).", "HSE06-D3(BJ) single point of a molecule in our DFT code, with a search for lower electronic states (13 atoms): 84 s on 16 vCPUs (AMD EPYC).", "ωB97M-V single point of a molecule in our DFT code, with a search for lower electronic states (13 atoms): 26 s on one H100.", "r²SCAN+rVV10 single point of the bulk crystal in our DFT code, with a search for lower electronic states (10 atoms): 11 s on 16 vCPUs (AMD EPYC).", "rev-vdW-DF2 single point of the bulk crystal in our DFT code, with a search for lower electronic states (10 atoms): 7 s on 16 vCPUs (AMD EPYC).", "RPBE single point of the bulk crystal in our DFT code, with a search for lower electronic states (10 atoms): 6 s on 16 vCPUs (AMD EPYC).", "HSE06-D3(BJ) single point of the bulk crystal in our DFT code, with a search for lower electronic states (10 atoms): 14 s on one H200.", "ωB97M-V single point of the bulk crystal in our DFT code, with a search for lower electronic states (10 atoms): 18 s on one H200."]}